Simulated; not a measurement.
{"film": "Ru", "face": "Ru(0001)", "precursor": "Ru(CH2CHCH2)2(cod)", "co_reactants": ["(CH3)3CNH2"], "abbreviations": {"cod": "1,5-cyclooctadiene, C8H12"}, "about": "A calculated cycle of thermal atomic layer deposition (ALD), in growth on one face of the film itself, so it says nothing of nucleation on another material. Its values are calculated, and use a measurement only where they say so. The precursor and the process may never have been tried, and volatility wasn't calculated. * marks an adsorbed species, (g) a gas and (s) a solid. Formulas show which atoms are joined, and no multiple bonds.", "caveat": "In rev-vdW-DF2's tests of this slab with Cl, CO and an adatom, a finer k-mesh than the energies' moved an energy of adsorption by up to 0.01 eV (0.5%), a wider cell (where the site was the same) by 0.01 eV (0.6%), and more held layers by 0.07 eV (3.3%), where the percentages are of those energies' mean size.", "series": ["Thermal ALD on Ru(0001) with (CH3)3CNH2, in which the metal's precursor changes", "Thermal ALD on Ru(0001) from Ru(CH2CHCH2)2(cod), in which the co-reactant changes", "Thermal ALD from Ru(CH2CHCH2)2(cod) and (CH3)3CNH2, in which the film or its face changes"], "conditions": "Ru(CH2CHCH2)2(cod) at 10 Pa for 2 s, then (CH3)3CNH2 at 100 Pa for 10 s, each followed by 5 s in vacuum.", "method": {"slab": "The slab was cut from the crystal at rev-vdW-DF2's lattice (a = 2.711, c = 4.276 Å), and is 6.4 Å thick, with its lowest 50% of atoms held.", "dft": "Plane-wave PAW DFT in our DFT code. Each adsorbed fragment and each step was calculated alone on a slab about 11 to 14 Å wide. Learned potentials proposed poses and paths, and rev-vdW-DF2 gave the structures and the adsorbates' harmonic vibrations. r²SCAN+rVV10, optB88-vdW and RPBE are single points on those. optB88-vdW is close kin to rev-vdW-DF2, so their agreement shows little. RPBE has no dispersion, and can leave a molecule unbound on those structures, which acts as a false barrier to its landing, so its kinetics means little for bulky precursors.", "network": "The steps were listed by rule: the loss of each ligand, the scissions of small fragments, chosen transfers of H and of ligands, and the ways to volatile products. A step outside that list may be faster. A metal complex or silane that any of our cycles doses is taken only in the pose in which it lands, even where a step makes it on the face. Some have a form that is lower by 0.2 to about 2 eV, so such a step can be far too slow. A larger ligand breaks down only by the one or two routes that a rough search with the learned potential PET-MAD found easiest, and takes H in one order. That choice matters: for one Ru precursor, adding other cycles' carbon fragments cut the growth 7 to 600 times, and the precursor's own deposition thousands of times.", "rates": "Harmonic transition-state theory, on the adsorbates' own modes less a saddle's lowest, with those under 50 cm⁻¹ raised to that, and ideal gases with their full entropy. There's no tunnelling, and equivalent paths count once. Diffusion and a molecule's landing in its adsorbed state are assumed to have no barrier. An atom joins or leaves a solid, with no barrier, as a bare adatom. On a flat face a lone one usually lies well above the solid, so the last ligand may leave more easily at a real step or island. A metal atom can also do so with one of the face's O, as at a kink, and in a further run with one halogen. Either can give etching, which may or may not be real. Where DFT's layers of a compound film's own elements, or of Al or Zn, gather into islands, atoms also pass straight between those and the solids, which can speed etching as well as growth, though a step's values are a lone adatom's. Other atoms first have to leave theirs.", "simulation": "Our own mean-field rate equations, with 15 sites a nm² and nothing fitted to measurements, ran from the clean face for up to 100 cycles. Residues can go on building up for thousands, so even a growth that isn't marked as still changing may later fall, or stop. By-products never return, one with a metal, Si or B but no C or H leaves no faster than its vapour pressure in that functional allows (where it isn't also a reactant, and the calculated solids and 100 Pa of O2 can make it up; RPBE's is often many powers of ten above the others', and can give false etching), and the face keeps its structure. In a cycle, residues stay on top and block the face, and a solid that their chemical potentials favour is only noted. The precursor was also run by itself, on the steps that all its cycles on this face share, and once more with its metal's carbides, nitrides, oxides and phosphides free to grow and one atomic layer of the film within reach. Any carbon of its own can also become graphite, with no barrier, in a third such run, and in no other. In those three its own O, and its N except on a nitride, are crowded as its other fragments are. No other solid has a surface of its own, so the model can miss the growth of an oxide that ends a real window. The cycles ended sooner only where they repeated exactly, or were very slow to integrate. Any others are marked as still changing if their deposit varied by over 5% plus 0.005 atoms a nm² in the last 30, unless they swing. A swing's mean can depend on the time steps. Bare foreign adatoms that are under 1e-20 a site name no solid, unless the face also holds islands of them, or bare carbon chains.", "crowding": "A fragment's binding weakens as in DFT's layers of it, or of one with the same two or more atoms other than H, and steeply beyond the densest, which a small cell can make too sharp for a large ligand. Any other, and NH3, is raised by the layer's spreading pressure times its van der Waals footprint, and if it's volatile by at most its binding. Any attraction in DFT's layers is left out, unless single atoms gather into islands. A gas with a calculated vapour pressure counts as volatile above 1e-4 Pa, a sharp switch that can itself start or stop the growth. Only this cycle's own layers lend their curves, so another cycle on this face may crowd the same fragment differently. A molecule that may lie on top of the layer takes almost no room, so one that evaporates slowly can pile up past a layer. A metal complex's saddle is raised as its reactants are, and any other by the mean of its two sides. There are no hydrogen bonds between unlike species, so NH3 and H2O are hindered too much. In 5678 of our rev-vdW-DF2 calculations of a fragment or a saddle in a layer of another, made after this rule was chosen, the mean rise was 0.52 eV, and 0.80 eV by this rule, whose mean error was 0.50 eV (77% of the rises' mean size). 40% of those layers were of O, CO, Cl or F, and 75% on pure metals. A full layer can jam, since a step's products need their whole size in it, which can give a false lack of growth. Growth can be very sensitive to those sizes: making one residue 7% smaller cut one cycle's a hundredfold, and giving fragments that differ only in H their own sizes, in place of one, moved some onsets by over 200 K, in several functionals alike. The model also assumes that H crowds only H, that bare metal atoms crowd only each other, that a co-reactant's own O, N, halogen, Si, B, Al or Zn species crowd only each other (but for O beside a halide or oxide precursor), and that all the rest crowd each other. In DFT's layers those groups do crowd each other. The assumption stands in for a real layer's defects and for reactions on top of it, so the groups' amounts can add up to more than a real face holds. One further run has a single group. Where a layer was calculated in two cells, and its lone fragment binds more strongly in the wider one than in the narrower, that gain is left out, as is any smaller repulsion."}, "checks_against_measurements": ["This model missed our pass mark against published processes (70% of each outcome right, and temperatures within 50 K, better than guessing their median and 75% in order). So did an earlier version, whose cases guided its changes. It ran at its own doses, on flat faces, and is fitted to no case, but wasn't built blind to any. Growth counted, self-limited or not, at any temperature that the paper tried, unless one foreign solid stayed favoured. The figures are rev-vdW-DF2's. Its new cases are too few for a pass. Of 6 processes that grew the metal, it grew it in 3, but all of those are just old cases with one more dose. In 6 that grew an oxide or a nitride, it grew no metal, but nothing else either. For 7 precursors, its temperatures of decomposition were a mean 219 K from the published ones (42% of the absolute temperature; +162 K with its sign), or 120 K (23%; +40 K) if their carbon can become graphite, against 85 K for guessing their median. Many of the published ones are only upper bounds, and one is disputed. On the old cases, which are no test of the changes, it grew the metal in 19 of the 24 that did (RPBE in 4, and rev-vdW-DF2 in 2 if every adsorbate crowds every other), and wrongly in 3 of the 11 that didn't. It was off by 78 K (16%; +58 K) in 18 lowest reported temperatures of growth, against 47 K for guessing, and by 267 K (50%; +255 K) in 8 of decomposition, or 126 K (24%; +37 K) with graphite, against 86 K. Temperatures outside 50 to 650 °C count as those ends, and without graphite 9 of the 15 precursors didn't decompose below 650 °C. Most of the processes that grew the metal burn the ligands of Ru, Rh or Ir, and none confirms the model's growth from a chloride, or of a silicide or an aluminide.", "Against the tabulated enthalpies of 26 whole reactions of 12 precursors (halides, carbonyls and RuO₄), for each molecule of precursor, the mean absolute error was 1.57 eV (47% of the mean size) in rev-vdW-DF2, 1.59 (47%) in r²SCAN+rVV10, 1.94 (57%) in optB88-vdW and 1.76 (52%) in RPBE. Every one was too far uphill in every method, so the methods' spread doesn't show this error. VASP repeated three of them in all but RPBE, and was a further 0.05 to 0.36 eV uphill (2% to 13% of the error). In rev-vdW-DF2, 93 differences between them of over 0.3 eV (5.1 on average) were 15% off, and 95% had the right sign. So rev-vdW-DF2 missed our pass mark (0.5 eV and 15%). For 3 that burn two precursors' ligands, the mean absolute error was 5.53 eV (8.9% of the mean size) in rev-vdW-DF2, 4.46 (7.1%) in r²SCAN+rVV10, 5.67 (9.1%) in optB88-vdW and 4.88 (7.8%) in RPBE. So rev-vdW-DF2 missed our pass mark (the same).", "Against 15 barriers of small molecules on Ru, Rh, Ir and NiAl, derived from measurements (three are those of functionals that match molecular beams, one of them RPBE), the mean absolute error was 0.41 eV (46% of the mean size) in rev-vdW-DF2, 0.50 (55%) in r²SCAN+rVV10, 0.35 (39%) in optB88-vdW and 0.16 (18%) in RPBE. On average rev-vdW-DF2 put the 7 from the gas 0.56 eV (77%) too low, the 5 splittings on the surface 0.29 eV (31%) too low and the 3 recombinations 0.28 eV (22%) too high. In rev-vdW-DF2, 29 differences between them of over 0.2 eV (0.87 on average) were 58% off, and 86% had the right sign. So rev-vdW-DF2 missed our pass mark (0.2 eV and 25%, with differences under 50% off and 85% right in sign). RPBE met it. Trends between faces are barely tested. No measured case had a halogen, a precursor or a large ligand, or was on Mo or a silicide.", "Against 9 binding energies of H, O and small molecules on Ru, Rh and Ir, derived from measurements, the mean absolute error was 0.33 eV (29% of the mean size) in rev-vdW-DF2, 0.49 (43%) in r²SCAN+rVV10, 0.33 (29%) in optB88-vdW and 0.29 (25%) in RPBE. In rev-vdW-DF2, all of them were too strong. RPBE's error is mostly that of NH₃ and two alkanes, which it binds too weakly or not at all. In rev-vdW-DF2, 7 differences between them of over 0.2 eV (0.61 on average) were 25% off, and 100% had the right sign. So rev-vdW-DF2 missed our pass mark (0.2 eV and 25%, with differences under 50% off and 85% right in sign). Trends between faces are barely tested. No measured case had a halogen, a precursor or a large ligand, or was on Mo or a compound."], "this_network": {"fragments": 107, "steps": {"with a saddle": 157, "with an estimated top": 4}, "layers": 13}, "how_steps_are_given": "Each functional's list is the reaction energy and the barrier (electronic, in eV), and log10 of the rate constant per second at 200, 300 and 400 °C. All are for the bare face, and count from reactants that lie apart, so crowding changes them. A rate is the constant times each reactant's coverage, and a landing's is for one site at its dose's pressure. The bonds and the prefactor are rev-vdW-DF2's, and the prefactor goes with the electronic barrier at 300 °C. The lists of fastest steps rank only scissions, chosen transfers and desorption, and not additions or most other reverse steps, which may be faster.", "cycle": {"simulation": "rev-vdW-DF2's at 400 °C", "outcome": "no growth of Ru, with solid C favoured", "route": "A closed route for one unit of film, which doesn't run at any useful rate. It's pieced together from the commonest steps in any of that simulation's cycles, with a preference for taking up a co-reactant and for ordinary by-products.", "net": {"reaction": "Ru(CH2CHCH2)2(cod)(g) + 3/2 (CH3)3CNH2(g) → Ru(s) + 37/6 CH3CHCH2(g) + 3/2 HCN(g)", "electronic energy, and free energy at 200, 300 and 400 °C with each gas at 1 bar, in eV": {"rev-vdW-DF2": [3.78, -1.68, -2.7, -3.72], "r²SCAN+rVV10": [4.28, -1.18, -2.21, -3.23], "optB88-vdW": [3.52, -1.94, -2.97, -3.99], "RPBE": [1.42, -4.04, -5.07, -6.09]}, "agreement": "The functionals agree on the sign at 300 °C, where they differ by up to 2.86 eV, or 88% of its mean size.", "by_other_methods": {"about": "Enthalpy at 298 K, partly from measurement. The gases and the solid's free atoms are in each method, in Gaussians, with rev-vdW-DF2's vibrations. The atoms condense by their elements' measured enthalpies of sublimation (CRC Handbook, 2000), and a compound forms from its elements in rev-vdW-DF2. It has no spin–orbit coupling, whose lowering of a heavy atom would put deposition further downhill. No rate or simulation uses it. Against the tabulated enthalpies of 12 reductions of gaseous halides and oxides by H₂, the mean absolute error was 0.46 eV (20% of the mean size) in ωB97M-V, 0.55 (23%) in ωB97M(2) and 0.35 (15%) in CCSD(T). So ωB97M-V missed our pass mark (0.5 eV and 15%). On the 26 reactions by which the slabs' methods were checked, the mean absolute error was 0.72 eV (21% of the mean size) in ωB97M-V, 0.85 (25%) in ωB97M(2) and 0.32 (9.4%) in CCSD(T). On the 3 that burn ligands, the mean absolute error was 1.68 eV (2.7% of the mean size) in ωB97M-V, 1.68 (2.7%) in ωB97M(2) and 0.32 (2.1%) in CCSD(T) (on the 1 that gave a value). No scored case had Rh or Ir.", "enthalpy_at_25_°C_eV": {"CCSD(T)": 3.04, "ωB97M-V": 2.63, "ωB97M(2)": 3.55}}}, "doses": [{"dose": "Ru(CH2CHCH2)2(cod)", "sum": "Ru(CH2CHCH2)2(cod)(g) + 3/2 CH3C(C)C* + 21/4 CCHCHC* → Ru(s) + 37/6 CH3CHCH2(g) + 45/4 C2*", "steps": [{"step": "Ru(CH2CHCH2)2(cod)(g) → Ru(CH2CHCH2)2(cod)*", "rev-vdW-DF2": [-1.47, 0.0, 3.7, 3.6, 3.6], "r²SCAN+rVV10": [-1.88, 0.0, 3.7, 3.6, 3.6], "optB88-vdW": [-1.45, 0.0, 3.7, 3.6, 3.6], "RPBE": [0.48, 0.48, -5.5, -4.6, -4.0]}, {"step": "Ru(CH2CHCH2)2(cod)* → Ru(CH2CHCH2)(cod)* + CH2CHCH2*", "note": "Its top isn't a converged saddle, but is held where a learned potential's was.", "rev-vdW-DF2": [-2.39, 0.43, 9.5, 10.2, 10.7], "r²SCAN+rVV10": [-2.73, 0.46, 9.3, 10.0, 10.5], "optB88-vdW": [-2.0, 0.44, 9.5, 10.2, 10.7], "RPBE": [-1.31, 0.44, 9.5, 10.2, 10.7], "log10_prefactor": 14.0}, {"step": "Ru(CH2CHCH2)(cod)* → Ru(cod)* + CH2CHCH2*", "rev-vdW-DF2": [-0.22, 0.23, 11.2, 11.7, 12.0], "r²SCAN+rVV10": [-0.25, 0.27, 10.8, 11.3, 11.7], "optB88-vdW": [-0.23, 0.16, 12.0, 12.3, 12.5], "RPBE": [-0.41, 0.08, 12.8, 13.0, 13.1], "bonds_at_the_saddle": "Ru–C 3.07 Å", "log10_prefactor": 13.7}, {"step": "Ru(cod)* → Ru(cyclo[CCH2CH2CHCHCH2CH2CH])* + H*", "rev-vdW-DF2": [-0.49, 0.21, 11.7, 11.9, 12.0], "r²SCAN+rVV10": [-0.56, 0.21, 11.7, 11.9, 12.0], "optB88-vdW": [-0.36, 0.32, 10.6, 11.0, 11.2], "RPBE": [-0.09, 0.35, 10.3, 10.7, 11.0], "bonds_at_the_saddle": "C–H 1.53 Å", "log10_prefactor": 13.7}, {"step": "Ru(cyclo[CCH2CH2CHCHCH2CH2CH])* → Ru* + cyclo[CCH2CH2CHCHCH2CH2CH]*", "note": "Its top isn't a converged saddle, but is held where a learned potential's was.", "rev-vdW-DF2": [-0.08, 1.02, 2.7, 4.5, 5.8], "r²SCAN+rVV10": [-0.18, 1.01, 2.8, 4.5, 5.8], "optB88-vdW": [0.08, 1.02, 2.7, 4.5, 5.8], "RPBE": [0.38, 1.38, -1.1, 1.3, 3.1], "log10_prefactor": 13.4}, {"step": "cyclo[CCH2CH2CHCHCH2CH2CH]* → cyclo[CCCH2CH2CHCHCH2CH2]* + H*", "rev-vdW-DF2": [-0.56, 0.07, 13.0, 13.1, 13.1], "r²SCAN+rVV10": [-0.59, 0.08, 13.0, 13.1, 13.1], "optB88-vdW": [-0.55, 0.08, 13.0, 13.1, 13.1], "RPBE": [-0.55, 0.06, 13.0, 13.1, 13.1], "bonds_at_the_saddle": "C–H 1.49 Å", "log10_prefactor": 13.7}, {"step": "cyclo[CCCH2CH2CHCHCH2CH2]* → cyclo[CCCH2CH2CHCHCH2CH]* + H*", "rev-vdW-DF2": [-0.34, 0.29, 11.2, 11.5, 11.8], "r²SCAN+rVV10": [-0.36, 0.3, 11.1, 11.4, 11.7], "optB88-vdW": [-0.2, 0.44, 9.6, 10.2, 10.7], "RPBE": [-0.14, 0.49, 9.1, 9.8, 10.3], "bonds_at_the_saddle": "C–H 1.57 Å", "log10_prefactor": 14.1}, {"step": "cyclo[CCCH2CH2CHCHCH2CH]* → cyclo[CCCH2CH2CCHCH2CH]* + H*", "rev-vdW-DF2": [-0.15, 0.31, 11.0, 11.4, 11.7], "r²SCAN+rVV10": [-0.15, 0.32, 10.8, 11.3, 11.6], "optB88-vdW": [-0.11, 0.34, 10.6, 11.1, 11.4], "RPBE": [-0.08, 0.37, 10.3, 10.9, 11.2], "bonds_at_the_saddle": "C–H 1.64 Å", "log10_prefactor": 14.1}, {"step": "cyclo[CCCH2CH2CCHCH2CH]* → cyclo[CCCH2CH2CCCH2CH]* + H*", "rev-vdW-DF2": [-0.38, 0.26, 11.3, 11.7, 11.9], "r²SCAN+rVV10": [-0.47, 0.22, 11.8, 12.1, 12.3], "optB88-vdW": [-0.32, 0.32, 10.7, 11.2, 11.5], "RPBE": [-0.32, 0.32, 10.8, 11.2, 11.5], "bonds_at_the_saddle": "C–H 1.50 Å", "log10_prefactor": 14.0}, {"step": "cyclo[CCCH2CH2CCCH2CH]* → CCH2CH2CCCH2CHC*", "rev-vdW-DF2": [-0.95, 0.44, 8.4, 9.2, 9.7], "r²SCAN+rVV10": [-1.05, 0.43, 8.5, 9.3, 9.8], "optB88-vdW": [-0.97, 0.46, 8.2, 9.0, 9.6], "RPBE": [-1.09, 0.41, 8.7, 9.4, 9.9], "bonds_at_the_saddle": "C–C 1.92 Å", "log10_prefactor": 13.0}, {"step": "CCH2CH2CCCH2CHC* → CCH2CH2CCCHCHC* + H*", "rev-vdW-DF2": [-0.16, 0.68, 7.8, 8.8, 9.5], "r²SCAN+rVV10": [-0.22, 0.69, 7.8, 8.8, 9.5], "optB88-vdW": [-0.06, 0.84, 6.2, 7.4, 8.4], "RPBE": [-0.02, 0.82, 6.4, 7.6, 8.5], "bonds_at_the_saddle": "C–H 1.55 Å", "log10_prefactor": 14.8}, {"step": "CCH2CH2CCCHCHC* → CCHCH2CCCHCHC* + H*", "rev-vdW-DF2": [-0.14, 0.5, 8.7, 9.5, 10.0], "r²SCAN+rVV10": [-0.2, 0.46, 9.1, 9.8, 10.3], "optB88-vdW": [-0.07, 0.58, 7.8, 8.8, 9.4], "RPBE": [0.02, 0.67, 6.9, 8.0, 8.7], "bonds_at_the_saddle": "C–H 1.56 Å", "log10_prefactor": 13.9}, {"step": "CCHCH2CCCHCHC* → CCH2CHC* + CCHCHC*", "rev-vdW-DF2": [-0.5, 0.86, 4.6, 6.2, 7.2], "r²SCAN+rVV10": [-0.59, 0.9, 4.2, 5.8, 6.9], "optB88-vdW": [-0.45, 0.92, 4.1, 5.7, 6.8], "RPBE": [-0.54, 0.88, 4.4, 6.0, 7.0], "bonds_at_the_saddle": "C–C 1.90 Å", "log10_prefactor": 13.7}, {"step": "CH3C(C)C* → CH3CC* + C*", "times": "3/2", "rev-vdW-DF2": [-0.26, 0.82, 5.0, 6.5, 7.6], "r²SCAN+rVV10": [-0.4, 0.82, 5.1, 6.6, 7.6], "optB88-vdW": [-0.23, 0.82, 5.0, 6.5, 7.6], "RPBE": [-0.21, 0.84, 4.9, 6.4, 7.5], "bonds_at_the_saddle": "C–C 2.05 Å", "log10_prefactor": 13.8}, {"step": "CCH2CHC* → CCHCHC* + H*", "rev-vdW-DF2": [-0.41, 0.36, 10.3, 10.8, 11.1], "r²SCAN+rVV10": [-0.47, 0.34, 10.6, 11.0, 11.3], "optB88-vdW": [-0.33, 0.46, 9.3, 9.9, 10.4], "RPBE": [-0.29, 0.48, 9.1, 9.8, 10.3], "bonds_at_the_saddle": "C–H 1.50 Å", "log10_prefactor": 14.0}, {"step": "CCHCHC* → CHCHC* + C*", "times": "29/4", "rev-vdW-DF2": [0.28, 1.3, -0.4, 1.9, 3.6], "r²SCAN+rVV10": [0.14, 1.3, -0.4, 2.0, 3.6], "optB88-vdW": [0.3, 1.33, -0.7, 1.7, 3.4], "RPBE": [0.34, 1.35, -1.0, 1.5, 3.2], "bonds_at_the_saddle": "C–C 2.00 Å", "log10_prefactor": 13.4}, {"step": "CHCHC* → CCHC* + H*", "times": "37/12", "rev-vdW-DF2": [0.09, 0.65, 7.6, 8.6, 9.3], "r²SCAN+rVV10": [0.06, 0.66, 7.5, 8.5, 9.2], "optB88-vdW": [0.17, 0.73, 6.7, 7.9, 8.7], "RPBE": [0.14, 0.7, 7.0, 8.1, 8.9], "bonds_at_the_saddle": "C–H 1.67 Å", "log10_prefactor": 14.3}, {"step": "CH3CC* → CH3C* + C*", "times": "3/2", "rev-vdW-DF2": [-0.33, 0.95, 3.1, 4.8, 6.0], "r²SCAN+rVV10": [-0.43, 0.98, 2.9, 4.6, 5.9], "optB88-vdW": [-0.35, 0.95, 3.2, 4.9, 6.1], "RPBE": [-0.28, 0.96, 3.0, 4.7, 5.9], "bonds_at_the_saddle": "C–C 2.07 Å", "log10_prefactor": 13.2}, {"step": "CCHC* → CHC* + C*", "times": "37/12", "rev-vdW-DF2": [-0.33, 0.91, 4.3, 5.9, 7.1], "r²SCAN+rVV10": [-0.47, 0.86, 4.7, 6.3, 7.4], "optB88-vdW": [-0.3, 0.95, 3.9, 5.6, 6.8], "RPBE": [-0.27, 0.96, 3.7, 5.5, 6.7], "bonds_at_the_saddle": "C–C 1.90 Å", "log10_prefactor": 13.9}, {"step": "CH3C* → CH2C* + H*", "times": "3/2", "rev-vdW-DF2": [-0.1, 0.47, 8.3, 8.9, 9.4], "r²SCAN+rVV10": [-0.18, 0.42, 8.8, 9.3, 9.8], "optB88-vdW": [-0.01, 0.56, 7.3, 8.1, 8.7], "RPBE": [0.08, 0.64, 6.5, 7.5, 8.2], "bonds_at_the_saddle": "C–H 1.61 Å", "log10_prefactor": 13.1}, {"step": "CH2C* → CHC* + H*", "times": "3/2", "rev-vdW-DF2": [-0.1, 0.81, 6.2, 7.5, 8.4], "r²SCAN+rVV10": [-0.18, 0.77, 6.6, 7.8, 8.7], "optB88-vdW": [0.03, 0.94, 4.8, 6.3, 7.4], "RPBE": [0.05, 0.93, 4.9, 6.4, 7.4], "bonds_at_the_saddle": "C–H 1.48 Å", "log10_prefactor": 14.6}, {"step": "Ru* → Ru(s)", "reaction_energy_eV": {"rev-vdW-DF2": -1.34, "r²SCAN+rVV10": -1.37, "optB88-vdW": -1.26, "RPBE": -1.24}}, {"step": "CHCHC* + H* → CH2CHC*", "times": "25/6", "rev-vdW-DF2": [0.23, 0.56, 7.1, 8.2, 8.9], "r²SCAN+rVV10": [0.26, 0.59, 6.8, 7.9, 8.7], "optB88-vdW": [0.18, 0.56, 7.1, 8.2, 8.9], "RPBE": [0.17, 0.55, 7.2, 8.3, 9.0], "bonds_at_the_saddle": "C–H 1.59 Å", "log10_prefactor": 13.1}, {"step": "CH2CHC* + H* → CH2CHCH*", "times": "25/6", "rev-vdW-DF2": [0.35, 0.59, 6.9, 8.0, 8.8], "r²SCAN+rVV10": [0.4, 0.63, 6.4, 7.6, 8.5], "optB88-vdW": [0.33, 0.59, 6.9, 8.0, 8.8], "RPBE": [0.34, 0.58, 7.0, 8.1, 8.9], "bonds_at_the_saddle": "C–H 1.57 Å", "log10_prefactor": 13.2}, {"step": "CH2CHCH* + H* → CH2CHCH2*", "times": "25/6", "rev-vdW-DF2": [0.32, 0.63, 6.4, 7.6, 8.5], "r²SCAN+rVV10": [0.4, 0.67, 6.0, 7.3, 8.2], "optB88-vdW": [0.25, 0.62, 6.5, 7.7, 8.5], "RPBE": [0.26, 0.62, 6.5, 7.7, 8.6], "bonds_at_the_saddle": "C–H 1.56 Å", "log10_prefactor": 13.2}, {"step": "CH2CHCH2* + H* → CH3CHCH2*", "times": "37/6", "rev-vdW-DF2": [0.39, 0.74, 4.8, 6.4, 7.5], "r²SCAN+rVV10": [0.47, 0.84, 3.8, 5.6, 6.8], "optB88-vdW": [0.25, 0.65, 5.8, 7.2, 8.2], "RPBE": [0.1, 0.56, 6.8, 8.0, 8.8], "bonds_at_the_saddle": "C–H 1.45 Å", "log10_prefactor": 12.9}, {"step": "CH3CHCH2* → CH3CHCH2(g)", "times": "37/6", "rev-vdW-DF2": [1.45, 1.45, 2.0, 4.7, 6.6], "r²SCAN+rVV10": [1.74, 1.74, -1.1, 2.2, 4.4], "optB88-vdW": [1.32, 1.32, 3.5, 5.9, 7.6], "RPBE": [0.36, 0.36, 13.0, 13.1, 13.1], "log10_prefactor": 17.5}, {"step": "CHC* → C2* + H*", "times": "45/4", "rev-vdW-DF2": [0.48, 1.31, 0.7, 2.9, 4.5], "r²SCAN+rVV10": [0.42, 1.31, 0.7, 2.9, 4.5], "optB88-vdW": [0.52, 1.35, 0.3, 2.6, 4.2], "RPBE": [0.55, 1.37, 0.0, 2.4, 4.0], "bonds_at_the_saddle": "C–H 1.60 Å", "log10_prefactor": 14.4}, {"step": "C* + H* → CH*", "times": "20/3", "rev-vdW-DF2": [-0.05, 0.79, 4.9, 6.4, 7.5], "r²SCAN+rVV10": [0.04, 0.86, 4.2, 5.8, 7.0], "optB88-vdW": [-0.11, 0.79, 5.0, 6.4, 7.5], "RPBE": [-0.12, 0.78, 5.1, 6.6, 7.6], "bonds_at_the_saddle": "C–H 1.62 Å", "log10_prefactor": 13.4}, {"step": "CH* + C* → CHC*", "times": "20/3", "rev-vdW-DF2": [0.3, 1.35, -1.4, 1.1, 2.9], "r²SCAN+rVV10": [0.41, 1.48, -2.8, 0.0, 1.9], "optB88-vdW": [0.32, 1.36, -1.5, 1.1, 2.8], "RPBE": [0.26, 1.31, -0.9, 1.5, 3.2], "bonds_at_the_saddle": "C–C 2.12 Å", "log10_prefactor": 13.0}]}, {"dose": "(CH3)3CNH2", "sum": "3/2 (CH3)3CNH2(g) + 45/4 C2* → 3/2 CH3C(C)C* + 21/4 CCHCHC* + 3/2 HCN(g)", "steps": [{"step": "(CH3)3CNH2(g) → (CH3)3CNH2*", "times": "3/2", "rev-vdW-DF2": [-1.44, 0.0, 5.0, 4.9, 4.9], "r²SCAN+rVV10": [-1.65, 0.0, 5.0, 4.9, 4.9], "optB88-vdW": [-1.48, 0.0, 5.0, 4.9, 4.9], "RPBE": [-0.3, 0.0, 3.5, 3.1, 2.9]}, {"step": "(CH3)3CNH2* → CH3C(CH2)(CH3)NH2* + H*", "times": "3/2", "rev-vdW-DF2": [-0.31, 0.57, 7.8, 8.6, 9.2], "r²SCAN+rVV10": [-0.42, 0.56, 7.9, 8.7, 9.3], "optB88-vdW": [-0.15, 0.69, 6.5, 7.5, 8.3], "RPBE": [0.06, 0.85, 4.8, 6.2, 7.1], "bonds_at_the_saddle": "C–H 1.55 Å", "log10_prefactor": 13.6}, {"step": "CH3C(CH2)(CH3)NH2* → CH3C(CH)(CH3)NH2* + H*", "times": "3/2", "rev-vdW-DF2": [-0.33, 0.34, 10.5, 11.0, 11.4], "r²SCAN+rVV10": [-0.37, 0.36, 10.3, 10.9, 11.2], "optB88-vdW": [-0.25, 0.38, 10.1, 10.7, 11.1], "RPBE": [-0.23, 0.39, 10.0, 10.6, 11.0], "bonds_at_the_saddle": "C–H 1.64 Å", "log10_prefactor": 14.0}, {"step": "CH3C(CH)(CH3)NH2* → CH3C(C)(CH3)NH2* + H*", "times": "3/2", "rev-vdW-DF2": [-0.56, 0.24, 11.4, 11.7, 11.9], "r²SCAN+rVV10": [-0.64, 0.22, 11.5, 11.8, 12.0], "optB88-vdW": [-0.51, 0.27, 11.0, 11.4, 11.7], "RPBE": [-0.52, 0.29, 10.8, 11.2, 11.5], "bonds_at_the_saddle": "C–H 1.58 Å", "log10_prefactor": 13.7}, {"step": "CH3C(C)(CH3)NH2* → CH3C(C)CH3* + NH2*", "times": "3/2", "rev-vdW-DF2": [-0.39, 0.97, 4.0, 5.7, 6.8], "r²SCAN+rVV10": [-0.44, 1.0, 3.6, 5.4, 6.6], "optB88-vdW": [-0.38, 0.95, 4.1, 5.8, 7.0], "RPBE": [-0.31, 1.05, 3.1, 4.9, 6.2], "bonds_at_the_saddle": "C–N 2.08 Å", "log10_prefactor": 14.2}, {"step": "CH3C(C)CH3* → CH3C(C)CH2* + H*", "times": "3/2", "rev-vdW-DF2": [-0.27, 0.71, 6.5, 7.6, 8.3], "r²SCAN+rVV10": [-0.39, 0.73, 6.3, 7.4, 8.2], "optB88-vdW": [-0.12, 0.83, 5.3, 6.5, 7.5], "RPBE": [-0.04, 0.87, 4.8, 6.2, 7.2], "bonds_at_the_saddle": "C–H 1.57 Å", "log10_prefactor": 13.8}, {"step": "CH3C(C)CH2* → CH3C(C)CH* + H*", "times": "3/2", "rev-vdW-DF2": [-0.24, 0.34, 10.6, 11.1, 11.4], "r²SCAN+rVV10": [-0.27, 0.34, 10.6, 11.0, 11.4], "optB88-vdW": [-0.2, 0.38, 10.1, 10.7, 11.1], "RPBE": [-0.22, 0.36, 10.4, 10.9, 11.2], "bonds_at_the_saddle": "C–H 1.59 Å", "log10_prefactor": 14.0}, {"step": "CH3C(C)CH* → CH3C(C)C* + H*", "times": "3/2", "rev-vdW-DF2": [0.07, 0.63, 7.6, 8.6, 9.3], "r²SCAN+rVV10": [0.05, 0.65, 7.5, 8.5, 9.2], "optB88-vdW": [0.16, 0.71, 6.8, 7.9, 8.7], "RPBE": [0.14, 0.7, 6.9, 8.0, 8.7], "bonds_at_the_saddle": "C–H 1.66 Å", "log10_prefactor": 14.2}, {"step": "NH2* → NH* + H*", "times": "3/2", "rev-vdW-DF2": [-0.68, 0.69, 7.2, 8.2, 9.0], "r²SCAN+rVV10": [-0.77, 0.69, 7.2, 8.2, 9.0], "optB88-vdW": [-0.62, 0.75, 6.6, 7.7, 8.5], "RPBE": [-0.55, 0.79, 6.1, 7.3, 8.2], "bonds_at_the_saddle": "N–H 1.36 Å", "log10_prefactor": 14.3}, {"step": "NH* → H* + N*", "times": "3/2", "rev-vdW-DF2": [-0.18, 1.07, 3.3, 5.1, 6.3], "r²SCAN+rVV10": [-0.25, 1.1, 3.0, 4.8, 6.1], "optB88-vdW": [-0.13, 1.12, 2.9, 4.7, 6.0], "RPBE": [-0.15, 1.09, 3.2, 5.0, 6.2], "bonds_at_the_saddle": "N–H 1.44 Å", "log10_prefactor": 14.5}, {"step": "C2* + H* → CHC*", "times": "45/4", "rev-vdW-DF2": [-0.48, 0.82, 4.7, 6.3, 7.4], "r²SCAN+rVV10": [-0.42, 0.89, 4.1, 5.7, 6.9], "optB88-vdW": [-0.52, 0.83, 4.7, 6.3, 7.3], "RPBE": [-0.55, 0.82, 4.8, 6.3, 7.4], "bonds_at_the_saddle": "C–H 1.60 Å", "log10_prefactor": 13.5}, {"step": "CHC* → CH* + C*", "times": "6", "rev-vdW-DF2": [-0.3, 1.04, 2.1, 3.9, 5.3], "r²SCAN+rVV10": [-0.41, 1.07, 1.8, 3.7, 5.1], "optB88-vdW": [-0.32, 1.03, 2.2, 4.0, 5.4], "RPBE": [-0.26, 1.05, 2.0, 3.9, 5.2], "bonds_at_the_saddle": "C–C 2.12 Å", "log10_prefactor": 13.1}, {"step": "CH* → C* + H*", "times": "9/2", "rev-vdW-DF2": [0.05, 0.84, 5.2, 6.6, 7.6], "r²SCAN+rVV10": [-0.04, 0.82, 5.4, 6.8, 7.8], "optB88-vdW": [0.11, 0.9, 4.6, 6.1, 7.2], "RPBE": [0.12, 0.9, 4.7, 6.2, 7.2], "bonds_at_the_saddle": "C–H 1.62 Å", "log10_prefactor": 14.1}, {"step": "CHC* + C* → CCHC*", "times": "21/4", "rev-vdW-DF2": [0.33, 1.23, 0.0, 2.3, 3.9], "r²SCAN+rVV10": [0.47, 1.34, -1.1, 1.4, 3.1], "optB88-vdW": [0.3, 1.25, -0.1, 2.2, 3.8], "RPBE": [0.27, 1.23, 0.1, 2.3, 3.9], "bonds_at_the_saddle": "C–C 1.90 Å", "log10_prefactor": 13.1}, {"step": "CCHC* + H* → CHCHC*", "times": "21/4", "rev-vdW-DF2": [-0.09, 0.56, 7.3, 8.3, 9.1], "r²SCAN+rVV10": [-0.06, 0.6, 6.9, 8.0, 8.8], "optB88-vdW": [-0.17, 0.56, 7.3, 8.4, 9.1], "RPBE": [-0.14, 0.56, 7.3, 8.4, 9.1], "bonds_at_the_saddle": "C–H 1.67 Å", "log10_prefactor": 13.3}, {"step": "CHCHC* + C* → CCHCHC*", "times": "21/4", "rev-vdW-DF2": [-0.28, 1.02, 2.0, 3.9, 5.3], "r²SCAN+rVV10": [-0.14, 1.16, 0.5, 2.7, 4.2], "optB88-vdW": [-0.3, 1.04, 1.8, 3.8, 5.1], "RPBE": [-0.34, 1.01, 2.1, 4.0, 5.4], "bonds_at_the_saddle": "C–C 2.00 Å", "log10_prefactor": 12.9}, {"step": "CH* + N* → HCN*", "times": "3/2", "rev-vdW-DF2": [1.1, 1.74, -5.2, -1.9, 0.4], "r²SCAN+rVV10": [1.22, 1.9, -6.9, -3.3, -0.8], "optB88-vdW": [1.12, 1.76, -5.4, -2.1, 0.2], "RPBE": [1.07, 1.7, -4.8, -1.6, 0.6], "bonds_at_the_saddle": "C–N 1.88 Å", "log10_prefactor": 13.4}, {"step": "HCN* → HCN(g)", "times": "3/2", "rev-vdW-DF2": [2.05, 2.05, -4.6, -0.9, 1.7], "r²SCAN+rVV10": [2.3, 2.3, -7.3, -3.1, -0.2], "optB88-vdW": [1.86, 1.86, -2.7, 0.7, 3.1], "RPBE": [1.21, 1.21, 4.3, 6.4, 8.0], "log10_prefactor": 17.1}]}]}, "competing_reactions": {"fastest_steps_of_each_reactant_and_ligand": {"Ru(CH2CHCH2)2(cod)*": [{"step": "Ru(CH2CHCH2)2(cod)* → Ru(CH2CHCH2)(CH2CCH2)(cod)* + H*", "rev-vdW-DF2": [-2.12, 0.35, 11.9, 12.1, 12.3], "r²SCAN+rVV10": [-2.43, 0.32, 12.2, 12.4, 12.5], "optB88-vdW": [-1.65, 0.52, 10.1, 10.6, 11.0], "RPBE": [-0.76, 1.12, 3.8, 5.4, 6.5], "bonds_at_the_saddle": "C–H 1.38 Å", "log10_prefactor": 15.2}, {"step": "Ru(CH2CHCH2)2(cod)* → Ru(CH2CHCH2)(CH2CHCH)(cod)* + H*", "rev-vdW-DF2": [-2.58, 0.21, 11.8, 12.0, 12.2], "r²SCAN+rVV10": [-2.92, 0.23, 11.6, 11.8, 12.0], "optB88-vdW": [-2.2, 0.25, 11.3, 11.6, 11.8], "RPBE": [-1.27, 0.24, 11.5, 11.7, 11.9], "bonds_at_the_saddle": "C–H 1.54 Å", "log10_prefactor": 13.8}, {"step": "Ru(CH2CHCH2)2(cod)* → Ru(CH2CHCH2)(cod)* + CH2CHCH2*", "values": "as above"}, {"step": "Ru(CH2CHCH2)2(cod)* → Ru(CH2CHCH2)2(cod)(g)", "rev-vdW-DF2": [1.47, 1.47, 1.4, 4.2, 6.1], "r²SCAN+rVV10": [1.88, 1.88, -3.0, 0.6, 3.0], "optB88-vdW": [1.45, 1.45, 1.6, 4.3, 6.2], "RPBE": [-0.48, 0.0, 13.0, 13.1, 13.1], "log10_prefactor": 17.1}], "(CH3)3CNH2*": [{"step": "(CH3)3CNH2* → CH3C(CH2)(CH3)NH2* + H*", "values": "as above"}, {"step": "(CH3)3CNH2* → (CH3)3CNH2(g)", "rev-vdW-DF2": [1.44, 1.44, 2.4, 4.9, 6.7], "r²SCAN+rVV10": [1.65, 1.65, 0.2, 3.1, 5.1], "optB88-vdW": [1.48, 1.48, 1.9, 4.5, 6.3], "RPBE": [0.3, 0.3, 13.0, 13.1, 13.1], "log10_prefactor": 17.6}], "CH2CHCH2*": [{"step": "CH2CHCH2* → CH2CHCH* + H*", "rev-vdW-DF2": [-0.32, 0.31, 10.7, 11.1, 11.4], "r²SCAN+rVV10": [-0.4, 0.27, 11.1, 11.4, 11.7], "optB88-vdW": [-0.25, 0.38, 10.0, 10.5, 10.9], "RPBE": [-0.26, 0.36, 10.2, 10.7, 11.0], "bonds_at_the_saddle": "C–H 1.56 Å", "log10_prefactor": 13.8}, {"step": "CH2CHCH2* → CH2CCH2* + H*", "rev-vdW-DF2": [-0.11, 0.4, 9.6, 10.3, 10.7], "r²SCAN+rVV10": [-0.1, 0.45, 9.2, 9.9, 10.4], "optB88-vdW": [-0.12, 0.36, 10.1, 10.7, 11.1], "RPBE": [-0.14, 0.32, 10.5, 11.0, 11.3], "bonds_at_the_saddle": "C–H 1.62 Å", "log10_prefactor": 13.8}], "cod*": [{"step": "cod* → cyclo[CCH2CH2CHCHCH2CH2CH]* + H*", "rev-vdW-DF2": [-0.43, 0.15, 12.5, 12.6, 12.7], "r²SCAN+rVV10": [-0.47, 0.15, 12.5, 12.6, 12.7], "optB88-vdW": [-0.38, 0.2, 12.0, 12.2, 12.4], "RPBE": [-0.34, 0.22, 11.8, 12.0, 12.2], "bonds_at_the_saddle": "C–H 1.54 Å", "log10_prefactor": 14.0}, {"step": "cod* → cod(g)", "rev-vdW-DF2": [2.36, 2.36, -7.3, -2.7, 0.5], "r²SCAN+rVV10": [2.85, 2.85, -12.5, -7.0, -3.1], "optB88-vdW": [2.04, 2.04, -3.9, 0.2, 3.0], "RPBE": [0.11, 0.11, 13.0, 13.1, 13.1], "log10_prefactor": 18.1}]}, "the_precursor_alone": {"about": "One dose and purge of the precursor on the clean face at 400 °C, in rev-vdW-DF2's simulation.", "gases_given_off_less_taken_up_per_nm2": {"H2(g)": 9.4, "Ru(CH2CHCH2)2(cod)(g)": -1.2}, "left_on_each_nm2": {"CCHCHC*": 4.4}, "one_of_its_routes": "Ru(CH2CHCH2)2(cod)(g) → Ru(s) + 7/2 CCHCHC* + 15/2 H2(g)", "steps": [{"step": "Ru(CH2CHCH2)2(cod)(g) → Ru(CH2CHCH2)2(cod)*", "values": "as above"}, {"step": "Ru(CH2CHCH2)2(cod)* → Ru(CH2CHCH2)(CH2CCH2)(cod)* + H*", "times": "1/2", "values": "as above"}, {"step": "Ru(CH2CHCH2)2(cod)* → Ru(CH2CHCH2)(CH2CHCH)(cod)* + H*", "times": "1/2", "values": "as above"}, {"step": "Ru(CH2CHCH2)(CH2CCH2)(cod)* → Ru(CH2CHCH2)(cod)* + CH2CCH2*", "times": "1/2", "rev-vdW-DF2": [-0.38, 0.45, 7.4, 8.4, 9.1], "r²SCAN+rVV10": [-0.39, 0.52, 6.7, 7.8, 8.6], "optB88-vdW": [-0.46, 0.32, 8.9, 9.6, 10.1], "RPBE": [-0.69, 0.3, 9.0, 9.7, 10.2], "bonds_at_the_saddle": "Ru–C 3.10 Å", "log10_prefactor": 12.4}, {"step": "Ru(CH2CHCH2)(CH2CHCH)(cod)* → Ru(CH2CHCH2)(cod)* + CH2CHCH*", "times": "1/2", "rev-vdW-DF2": [-0.14, 0.71, 6.0, 7.4, 8.3], "r²SCAN+rVV10": [-0.21, 0.73, 5.7, 7.2, 8.2], "optB88-vdW": [-0.05, 0.67, 6.4, 7.7, 8.6], "RPBE": [-0.31, 0.48, 8.5, 9.4, 10.1], "bonds_at_the_saddle": "Ru–C 2.96 Å", "log10_prefactor": 13.6}, {"step": "Ru(CH2CHCH2)(cod)* → Ru(cod)* + CH2CHCH2*", "values": "as above"}, {"step": "Ru(cod)* → Ru(cyclo[CCH2CH2CHCHCH2CH2CH])* + H*", "values": "as above"}, {"step": "Ru(cyclo[CCH2CH2CHCHCH2CH2CH])* → Ru* + cyclo[CCH2CH2CHCHCH2CH2CH]*", "values": "as above"}, {"step": "cyclo[CCH2CH2CHCHCH2CH2CH]* → cyclo[CCCH2CH2CHCHCH2CH2]* + H*", "values": "as above"}, {"step": "cyclo[CCCH2CH2CHCHCH2CH2]* → cyclo[CCCH2CH2CHCHCH2CH]* + H*", "values": "as above"}, {"step": "cyclo[CCCH2CH2CHCHCH2CH]* → cyclo[CCCH2CH2CCHCH2CH]* + H*", "values": "as above"}, {"step": "cyclo[CCCH2CH2CCHCH2CH]* → cyclo[CCCH2CH2CCCH2CH]* + H*", "values": "as above"}, {"step": "cyclo[CCCH2CH2CCCH2CH]* → CCH2CH2CCCH2CHC*", "values": "as above"}, {"step": "CCH2CH2CCCH2CHC* → CCH2CH2CCCHCHC* + H*", "values": "as above"}, {"step": "CCH2CH2CCCHCHC* → CCHCH2CCCHCHC* + H*", "values": "as above"}, {"step": "CCHCH2CCCHCHC* → CCH2CHC* + CCHCHC*", "values": "as above"}, {"step": "CCH2CHC* → CCHCHC* + H*", "values": "as above"}, {"step": "CH2CHCH2* → CH2CHCH* + H*", "values": "as above"}, {"step": "CH2CCH2* → CH2CCH* + H*", "times": "1/2", "rev-vdW-DF2": [-0.5, 0.41, 9.6, 10.2, 10.7], "r²SCAN+rVV10": [-0.56, 0.44, 9.4, 10.0, 10.5], "optB88-vdW": [-0.38, 0.46, 9.1, 9.8, 10.3], "RPBE": [-0.44, 0.44, 9.3, 10.0, 10.4], "bonds_at_the_saddle": "C–H 1.62 Å", "log10_prefactor": 13.8}, {"step": "CH2CHCH* → CH2CHC* + H*", "times": "3/2", "rev-vdW-DF2": [-0.35, 0.23, 11.4, 11.7, 11.9], "r²SCAN+rVV10": [-0.4, 0.23, 11.4, 11.7, 12.0], "optB88-vdW": [-0.33, 0.25, 11.2, 11.5, 11.8], "RPBE": [-0.34, 0.23, 11.4, 11.7, 11.9], "bonds_at_the_saddle": "C–H 1.57 Å", "log10_prefactor": 13.8}, {"step": "CH2CCH* → CH2C* + CH*", "times": "1/2", "rev-vdW-DF2": [-0.5, 0.78, 4.8, 6.2, 7.2], "r²SCAN+rVV10": [-0.6, 0.8, 4.5, 6.0, 7.0], "optB88-vdW": [-0.54, 0.76, 5.0, 6.4, 7.4], "RPBE": [-0.48, 0.77, 4.9, 6.3, 7.3], "bonds_at_the_saddle": "C–C 2.04 Å", "log10_prefactor": 13.1}, {"step": "CH2CHC* → CHCHC* + H*", "times": "3/2", "rev-vdW-DF2": [-0.23, 0.33, 10.7, 11.1, 11.4], "r²SCAN+rVV10": [-0.26, 0.33, 10.7, 11.1, 11.4], "optB88-vdW": [-0.18, 0.38, 10.1, 10.7, 11.0], "RPBE": [-0.17, 0.38, 10.1, 10.7, 11.1], "bonds_at_the_saddle": "C–H 1.59 Å", "log10_prefactor": 14.0}, {"step": "CH2C* → CHC* + H*", "times": "1/2", "values": "as above"}, {"step": "CHC* → CH* + C*", "times": "1/2", "values": "as above"}, {"step": "CH* → C* + H*", "values": "as above"}, {"step": "CHCHC* + C* → CCHCHC*", "times": "3/2", "values": "as above"}, {"step": "2 H* → H2*, with no saddle by assumption", "times": "15/2", "note": "Many starts of H2* fell apart as they relaxed on the learned potential PET-MAD, so the simulation lets it split and rejoin with no saddle, beside any path that has one. DFT didn't test that.", "reaction_energy_eV": {"rev-vdW-DF2": 0.71, "r²SCAN+rVV10": 0.77, "optB88-vdW": 0.67, "RPBE": 0.66}}, {"step": "H2* → H2(g)", "times": "15/2", "rev-vdW-DF2": [0.52, 0.52, 9.1, 9.9, 10.5], "r²SCAN+rVV10": [0.69, 0.69, 7.3, 8.5, 9.3], "optB88-vdW": [0.44, 0.44, 9.9, 10.6, 11.1], "RPBE": [0.28, 0.28, 11.6, 12.0, 12.3], "log10_prefactor": 14.5}, {"step": "Ru* → Ru(s)", "values": "as above"}]}, "by_thermodynamics": {"about": "Each reactant's most favourable overall reaction by itself or with the film, whatever its rate, among the calculated solids and this network's gases, by rev-vdW-DF2's free energy at 300 °C.", "Ru(CH2CHCH2)2(cod)": {"reaction": "Ru(CH2CHCH2)2(cod)(g) → Ru(s) + 17/2 C(s) + 11/2 CH4(g)", "electronic energy, and free energy at 200, 300 and 400 °C with each gas at 1 bar, in eV": {"rev-vdW-DF2": [-6.22, -9.61, -10.24, -10.86], "r²SCAN+rVV10": [-6.38, -9.77, -10.4, -11.01], "optB88-vdW": [-6.31, -9.7, -10.33, -10.94], "RPBE": [-6.24, -9.63, -10.26, -10.87]}, "agreement": "The functionals agree on the sign at 300 °C, where they differ by up to 0.16 eV, or 2% of its mean size."}, "(CH3)3CNH2": {"reaction": "(CH3)3CNH2(g) → 5/4 C(s) + 1/2 N2(g) + 11/4 CH4(g)", "electronic energy, and free energy at 200, 300 and 400 °C with each gas at 1 bar, in eV": {"rev-vdW-DF2": [-0.53, -2.19, -2.48, -2.77], "r²SCAN+rVV10": [-0.49, -2.15, -2.44, -2.73], "optB88-vdW": [-0.62, -2.29, -2.58, -2.87], "RPBE": [-0.92, -2.58, -2.88, -3.17]}, "agreement": "The functionals agree on the sign at 300 °C, where they differ by up to 0.44 eV, or 17% of its mean size."}}, "decomposition_in_the_gas": {"method": "Single points in Gaussian bases in our DFT code, on PBE0-D3(BJ) structures, for the single steps that a search with the learned potential OrbMol-v2 found likeliest. Saddles have transition-state theory's rates, and bonds that break without one a ceiling, from rejoining at every collision. The rates are for 10 Pa of the vapour in 100 Pa of N2, and are forward ones alone, so less is lost where the products rejoin. Surfaces, chains and routes of several steps aren't counted, and can be far faster. Against 5 measured rates of silanes' and aluminium alkyls' eliminations at high pressure, the rates were off by a mean factor of 18.1 in ωB97M-V, 19.8 in PBE0-D3(BJ) and 86.0 in r²SCAN-D4. As free-energy barriers, in ωB97M-V, 8 differences between them of over 0.2 eV (0.68 on average) were 29% off, and 100% had the right sign. So ωB97M-V missed our pass mark (tenfold, with differences under 50% off and 85% right in sign). No transition metal's rate was checked, nor the slowing at low pressure. These rates aren't in the simulation.", "Ru(CH2CHCH2)2(cod)": {"fastest_at_400_°C": "Ru(CH2CHCH2)2(cod) → Ru(CH2CHCH2)2 + cod", "doubts": ["A cyclic diene can pass its hydrogens to the metal and on to another ligand, or lose them as H2, in several steps, which the total lacks.", "Some of these results are doubtful; see the notes after them."], "log10 of a ceiling on the calculated channels' forward rate per second at 200, 300 and 400 °C": {"ωB97M-V": [-3.5, 0.9, 3.9], "PBE0-D3(BJ)": [-3.3, 1.1, 4.2], "r²SCAN-D4": [-2.5, 1.7, 4.6], "ωB97M(2)": [-7.9, -2.9, 0.6], "CCSD(T)": [-6.0, -1.3, 2.0]}, "notes_on_the_results": {"doubts": ["ωB97M-V's energy of Ru(CH2CHCH2)2(cod) → Ru(CH2CHCH2)2 + cod is 29 kJ/mol below CCSD(T)'s 273 (both electronic), so the main value is unsure.", "The energy of Ru(CH2CHCH2)2(cod) → Ru(CH2CHCH2)2 + cod by ωB97M(2) lies 37 kJ/mol outside the other functionals' 244 to 254 (all electronic). Either side may be wrong."]}}, "(CH3)3CNH2": {"fastest_at_400_°C": "(CH3)3CNH2 → CH3C(CH3)NH2 + CH3", "log10 of a ceiling on the calculated channels' forward rate per second at 200, 300 and 400 °C": {"ωB97M-V": [-17.9, -11.6, -7.0], "PBE0-D3(BJ)": [-16.1, -9.9, -5.6], "r²SCAN-D4": [-13.8, -7.9, -3.9], "ωB97M(2)": [-18.6, -12.3, -7.6], "CCSD(T)": [-18.3, -11.8, -7.1]}}}}, "simulated_growth": {"about": "Simulated every 25 °C. Growth is the metal's atoms a nm² in the last cycle, and counts from 0.15. It's unlimited, as in chemical vapour deposition, if it's over 30 or if a dose of the precursor by itself still deposits over a quarter as much after 200 to 1,900 s of it, on the shared steps, which lack any traps or routes that this cycle's add. That deposit may then still be changing, by tenfold or more. What one reactant deposits otherwise is named at about that share, and etching is a net loss of the metal. Such rates assume an endless supply of gas. Self-limited growth needn't be saturated, since the cycle may clear the residues that stop a reactant by itself. A window is where growth is self-limited, the metal's share of the deposit is within 9 at.% of the film's, the precursor doesn't go on depositing with its residues, and no foreign solid is named. One is named only if it's favoured at the end of every dose (in unlimited growth, of the precursor's), among the elements and the incomplete set of compounds, nearly all binary, that were calculated. The face also has to hold over one atom a nm² of each of its foreign elements, even if only in whole ligands, so a solid may be favoured within a window too. Of several, the one that gains most for each of its atoms is named, though another may be more stable. All four functionals put every checked deposition from a halide, a carbonyl or RuO4 too far uphill, by about half of its enthalpy's mean size, so a lack of growth, or etching, may be false even where they agree.", "doubt": "The precursor's carbon has no sink in the model's main runs, so any that stays shuts the face, and limits the growth by assumption. A lack of deposition by the precursor alone, or a window's upper end, is therefore no sign that it's stable. In the other limit, if its carbon can also become graphite with no barrier, which may be too easy, the precursor alone first goes on depositing at 350 °C in rev-vdW-DF2. Only bare C atoms and chains become graphite, so any other fragments can jam the face, and delay that by over 100 K.", "rev-vdW-DF2": {"outcomes": {"50 to 650 °C": "no growth of Ru, with solid C favoured"}, "°C": [100, 150, 200, 250, 300, 350, 400], "Ru in a cycle": [0, 0, 0, 0, 0, 0, 0], "Ru from the precursor alone, with no sink for its carbon": [0, 0, 0, 0, 0, 0, 0], "Ru from the precursor alone, if its residues can form solids, and its carbon graphite, with no barrier": [0.02, 0, 0, 0, 0, 2.2, 2.2], "C left in broken ligands by its first dose": [15, 17, 17, 18, 18, 18, 18], "at_400_°C_where_the_cycles_give_no_growth": {"left_on_each_nm2": {"CCHCHC*": 4.4}}}, "r²SCAN+rVV10": {"outcomes": {"50 to 650 °C": "no growth of Ru, with solid C favoured"}, "°C": [100, 150, 200, 250, 300, 350, 400], "Ru in a cycle": [0, 0, 0, 0, 0, 0, 0], "Ru from the precursor alone, with no sink for its carbon": [0, 0, 0, 0, 0, 0, 0], "Ru from the precursor alone, if its residues can form solids, and its carbon graphite, with no barrier": [0.0094, 0, 0, 0, 0, 0, 2.2], "C left in broken ligands by its first dose": [15, 17, 17, 17, 18, 18, 18], "at_400_°C_where_the_cycles_give_no_growth": {"left_on_each_nm2": {"CCHCHC*": 4.4}}}, "optB88-vdW": {"outcomes": {"50 to 650 °C": "no growth of Ru, with solid C favoured"}, "°C": [100, 150, 200, 250, 300, 350, 400], "Ru in a cycle": [0, 0, 0, 0, 0, 0, 0], "Ru from the precursor alone, with no sink for its carbon": [0, 0, 0, 0, 0, 0, 0], "Ru from the precursor alone, if its residues can form solids, and its carbon graphite, with no barrier": [0, 0, 0, 0, 0, 2.2, 2.3], "C left in broken ligands by its first dose": [16, 17, 17, 18, 18, 18, 18], "at_400_°C_where_the_cycles_give_no_growth": {"left_on_each_nm2": {"CCHCHC*": 4.4}}}, "RPBE": {"outcomes": {"50 to 200 °C": "no growth of Ru", "225 to 650 °C": "no growth of Ru, with solid C favoured"}, "°C": [100, 150, 200, 250, 300, 350, 400], "Ru in a cycle": [0, 0, 0, 0, 0, 0, 0], "Ru from the precursor alone, with no sink for its carbon": [0, 0, 0, 0, 0, 0, 0], "Ru from the precursor alone, if its residues can form solids, and its carbon graphite, with no barrier": [0, 0, 0, 0, 0, 0, 0], "C left in broken ligands by its first dose": [0, 0, 0, 0, 0, 0, 0], "at_400_°C_where_the_cycles_give_no_growth": {"left_on_each_nm2": {"C*": 3.0, "N*": 0.72}, "most_limiting_step": "The face is still slowly filling with C, of which the doses remove less than they bring."}}, "rev-vdW-DF2, if every adsorbate crowds every other": {"50 to 650 °C": "no growth of Ru, with solid C favoured"}}, "one_simulated_cycle": {"about": "Cycle 100 of rev-vdW-DF2's simulation at 400 °C, on each nm². Only the largest amounts are given.", "doses": [{"dose": "Ru(CH2CHCH2)2(cod)", "gases_given_off_less_taken_up": {}, "left_after_its_purge": {"CCHCHC*": 4.4}}, {"dose": "(CH3)3CNH2", "gases_given_off_less_taken_up": {}, "left_after_its_purge": {"CCHCHC*": 4.4}}]}, "simulated_window_up_to_400_°C": {"rev-vdW-DF2": "none", "r²SCAN+rVV10": "none", "optB88-vdW": "none", "RPBE": "none", "agreement": "No functional has one.", "rev-vdW-DF2, if every adsorbate crowds every other": "none"}}